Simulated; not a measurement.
{"formula": "Ca8Pd2Au3", "space_group": "Cmmm", "property": "Mössbauer parameters", "of": {"nucleus": "197Au"}, "method": {"name": "r²SCAN", "program": "dft", "known_error": "Those of linear gold(I) were 11 to 38% too small, and those of square-planar gold(III) up to 1.9 mm/s off, most of all where the measured one is near zero."}, "notes": ["Spin–orbit coupling is left out, which can move the gradients at and beside Au. In our tests it moved some heavy elements' by next to nothing, and Bi's in Bi₂Se₃ by over half.", "Where the asymmetry is near 1, the signs and Vzz's axis say little.", "The line was fitted to shifts from −1.47 to +2.45 mm/s, so one outside that range may be further off."], "caution": "Some of these results are doubtful; see the notes after them.", "structure": {"cell": {"a": 10.09, "b": 14.15, "c": 5.051}, "sites": [["Ca", "4i", 0, 0.1274, 0], ["Ca", "4i", 0, 0.3749, 0], ["Ca", "8q", 0.2492, 0.1259, 0.5], ["Pd", "4j", 0, 0.2523, 0.5], ["Au", "2c", 0.5, 0, 0.5], ["Au", "4g", 0.2466, 0, 0]], "relaxed_in": "r²SCAN", "starting_structure": "a calculated one from the Alexandria database"}, "values": {"sites": {"Au1": {"isomer_shift_mm_per_s": null, "quadrupole_splitting_mm_per_s": 0.42, "Vzz_1e21_V_per_m2": 3.55, "asymmetry": 0.85, "Vzz_axis": "along b"}, "Au2": {"isomer_shift_mm_per_s": null, "quadrupole_splitting_mm_per_s": 0.55, "Vzz_1e21_V_per_m2": 4.93, "asymmetry": 0.6, "Vzz_axis": "along b"}}}, "ground_state": {"method": "r²SCAN", "program": "dft", "energy_above_hull_meV_per_atom": 66, "magnetic_order": "none"}, "notes_on_the_results": {"notes": ["The parameters are for atoms at rest. Velocities are for the γ ray of 77.3 keV. The splitting has the sign of eQVzz, for the ground level's tabulated quadrupole moment Q of +547 mb (Stone, IAEA, INDC(NDS)-0833, 2021). A site's number counts its element's sites in the structure's order.", "At Au1 the isomer shift comes out as +6.25 mm/s.", "At Au1, a coarser mesh of k-points changes the quadrupole splitting by 0.02 mm/s.", "At Au2 the isomer shift comes out as +7.30 mm/s.", "At Au2, a coarser mesh of k-points changes the quadrupole splitting by 0.05 mm/s.", "By Löwdin's projections in the DFT code, Au1's d orbitals hold 9.68 electrons, and dxy + dx²−y² − (dxz + dyz)/2 − dz² is 0.00, with z along the axis of Vzz; Au2's d orbitals hold 9.69 electrons, and dxy + dx²−y² − (dxz + dyz)/2 − dz² is 0.00, with z along the axis of Vzz. These counts move charge from anions to cations, so they compare only between sites with like neighbours, and to about 0.03 electron. A positive imbalance makes Vzz more positive, but uneven p orbitals, which aren't counted, often outweigh it.", "The isomer shift is against a source in Pt, from the density at the nucleus by a straight line that is fitted to the measured shifts of 12 sites. It misses those by nearly a fifth of their range, so the shift isn't given as a value."]}, "run_times": {"this_property": ["r²SCAN single point with electric field gradients (13 atoms, 540 k-points): 1.8 min on 4 vCPUs (Intel Xeon).", "r²SCAN single point with electric field gradients on a coarser k-mesh as a check (13 atoms, 250 k-points): 44 s on 4 vCPUs (Intel Xeon).", "r²SCAN single point (13 atoms, 250 k-points): 22 s on 16 vCPUs (Intel Xeon).", "Together these used 16 vCPU-minutes."]}}